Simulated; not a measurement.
{"series": "Scattering at the faces of Ru (hcp), with a thin quenched layer of SiO2 with about 4 more O atoms on each nm²", "what_changes": "the face", "about": "These values are gathered from the members' own records, and the series may have further members that aren't given here. A pair of members is compared in the methods that have both. The methods disagree on it if two put it in opposite orders, each by more than any stated margin, and it's otherwise too close to tell if one is within that margin. Signs are counted likewise. A percentage is null where the mean size is within the margin. Agreement between methods doesn't show that they're right.", "quantities": [{"quantity": "drift_lost", "methods_and_checks": ["Plane-wave PAW DFT in the DFT code gave the probabilities with which the face reflects each Bloch state at the Fermi level of a half-infinite crystal into each other one. Boltzmann's equation then gave what that costs a current along the face, with the crystal's own band velocities and one mean free path for all states. Nothing is fitted. Structures were relaxed in r²SCAN (with rVV10 under a sheet), in cells about 1 nm wide, but for steps and ordered layers. A learned potential first relaxed any defects and roughness, and annealed or melted any cover that was laid at random, which may have ordered. All methods share those structures. Faces and their endings were chosen by their geometry, and not by their energies. drift_lost is 0 for a face that keeps every electron's velocity along it, and 1 for a diffuse one, and it passes 1 where electrons are turned back. One minus it is the specularity that gives a thick film the same resistivity under Fuchs' boundary condition on this crystal's own Fermi surface. That isn't the one that the free-electron formula would fit, nor the share that keeps its wavevector. The added resistivity times the thickness is for one such face on a film that is much thicker than the mean free path, and doesn't depend on that path. Both are means over the current's directions in the face, unless one is named. A point defect's cross-section is the rise in drift_lost over the flat bare face's, times the area for each defect. The atoms are frozen. Left out are roughness on scales beyond the cell, any conduction by surface states or by a covering layer itself, collisions while an electron lingers at the face, and a thin film's own quantised bands. This method missed its lab check. The main method differed from 14 measured rises in resistivity of thin single-crystal films, of 6 elemental metals, by a factor of 1.8 on average (all too low), with a guessed roughness or cover and the other face diffuse. In the one magnet it was over fourfold too low. It differed from 12 measured effects of covering or roughening a face by a factor of 2.0 on average, and on differences between one metal's covers did hardly better than predicting none. Nearly all of those measurements are from one laboratory. No compound has a firm check. Earlier calculations of scattering at faces missed too. For adsorbates in eight small cells, a cutoff of 570 eV, a thicker slab and a denser self-consistent mesh each moved drift_lost by at most 1.5%, four times the summed k-points by at most 3% (but one bare face's by 7%), and a deeper and finer relaxation by at most 6%. Cells 1.5 times as wide moved it by at most 3% for four rough faces and by +13% for an oxidised one, and raised four lone adsorbates' cross-sections by 0 to 23%. A smearing of 0.2 eV can itself change a face's reflections. Quantum wave packets, in tight-binding models fitted to DFT, were run on wide unrelaxed films 4 to 10 nm thick, with a lifetime of 15 fs. Their rise over the bulk's resistivity was the following multiple of this model's for the same finite film: 1.07 to 1.4 for rough Cu(111) and Cu(100), 1.4 to 1.6 for rough Rh(111), 1.6 to 2.4 for rough Mo(100), 0.8 to 0.9 for flat Cu(111), 1.2 to 1.3 for flat Rh(111), and 1.6 to 1.9 for flat Mo(100). On flat Cu(100) they gave a rise of 2 to 4%, where this model gives under 0.5%."], "members": [{"member": "Ru(0001)", "r²SCAN": 0.63, "PBEsol": 0.635, "LAK": 0.621}, {"member": "Ru(10-10), ending in Ru that lies 0.78 Å above the next layer"}, {"member": "Ru(11-20)", "note": "Its two samples' drift_lost differs by 0.06.", "r²SCAN": 0.831, "PBEsol": 0.824, "LAK": 0.832}]}, {"quantity": "one face's added resistivity times the film's thickness, in µΩ cm nm", "methods_and_checks": ["Plane-wave PAW DFT in the DFT code gave the probabilities with which the face reflects each Bloch state at the Fermi level of a half-infinite crystal into each other one. Boltzmann's equation then gave what that costs a current along the face, with the crystal's own band velocities and one mean free path for all states. Nothing is fitted. Structures were relaxed in r²SCAN (with rVV10 under a sheet), in cells about 1 nm wide, but for steps and ordered layers. A learned potential first relaxed any defects and roughness, and annealed or melted any cover that was laid at random, which may have ordered. All methods share those structures. Faces and their endings were chosen by their geometry, and not by their energies. drift_lost is 0 for a face that keeps every electron's velocity along it, and 1 for a diffuse one, and it passes 1 where electrons are turned back. One minus it is the specularity that gives a thick film the same resistivity under Fuchs' boundary condition on this crystal's own Fermi surface. That isn't the one that the free-electron formula would fit, nor the share that keeps its wavevector. The added resistivity times the thickness is for one such face on a film that is much thicker than the mean free path, and doesn't depend on that path. Both are means over the current's directions in the face, unless one is named. A point defect's cross-section is the rise in drift_lost over the flat bare face's, times the area for each defect. The atoms are frozen. Left out are roughness on scales beyond the cell, any conduction by surface states or by a covering layer itself, collisions while an electron lingers at the face, and a thin film's own quantised bands. This method missed its lab check. The main method differed from 14 measured rises in resistivity of thin single-crystal films, of 6 elemental metals, by a factor of 1.8 on average (all too low), with a guessed roughness or cover and the other face diffuse. In the one magnet it was over fourfold too low. It differed from 12 measured effects of covering or roughening a face by a factor of 2.0 on average, and on differences between one metal's covers did hardly better than predicting none. Nearly all of those measurements are from one laboratory. No compound has a firm check. Earlier calculations of scattering at faces missed too. For adsorbates in eight small cells, a cutoff of 570 eV, a thicker slab and a denser self-consistent mesh each moved drift_lost by at most 1.5%, four times the summed k-points by at most 3% (but one bare face's by 7%), and a deeper and finer relaxation by at most 6%. Cells 1.5 times as wide moved it by at most 3% for four rough faces and by +13% for an oxidised one, and raised four lone adsorbates' cross-sections by 0 to 23%. A smearing of 0.2 eV can itself change a face's reflections. Quantum wave packets, in tight-binding models fitted to DFT, were run on wide unrelaxed films 4 to 10 nm thick, with a lifetime of 15 fs. Their rise over the bulk's resistivity was the following multiple of this model's for the same finite film: 1.07 to 1.4 for rough Cu(111) and Cu(100), 1.4 to 1.6 for rough Rh(111), 1.6 to 2.4 for rough Mo(100), 0.8 to 0.9 for flat Cu(111), 1.2 to 1.3 for flat Rh(111), and 1.6 to 1.9 for flat Mo(100). On flat Cu(100) they gave a rise of 2 to 4%, where this model gives under 0.5%."], "members": [{"member": "Ru(0001)", "r²SCAN": 4.51, "PBEsol": 4.57, "LAK": 4.46}, {"member": "Ru(10-10), ending in Ru that lies 0.78 Å above the next layer"}, {"member": "Ru(11-20)", "note": "Its two samples' drift_lost differs by 0.06.", "r²SCAN": 6.4, "PBEsol": 6.37, "LAK": 6.38}]}]}